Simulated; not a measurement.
{"formula": "La2Au4AlSi3", "space_group": "P-4m2", "property": "plasma frequency and Fermi velocity", "method": {"name": "r²SCAN", "program": "The DFT code and BoltzTraP2 26.3.1", "known_error": "In our tests on 28 metals, its plasma frequencies missed the measured ones by 13% in the median and were mostly too high, most of all in the magnets Fe and FeSn, at 1.7 and 2.6 times the measured."}, "notes": ["BoltzTraP2 interpolated the bands from 252 irreducible k-points. The sums over the Fermi surface are at 300 K, without spin–orbit coupling. The plasma frequency is Drude's, unscreened. All electrons are taken to have one mean free path λ, which isn't calculated. Correlations that make electrons heavier are left out."], "values": {"plasma_frequency_eV": 4.55, "rms_fermi_velocity_1e5_m_per_s": 7.15, "resistivity_times_mean_free_path_1e-16_ohm_m2": 17.7, "lowest_plasma_frequency_eV": 3.49, "highest_plasma_frequency_eV": 4.99, "resistivity_times_mean_free_path_along_best_axis_1e-16_ohm_m2": 14.7, "resistivity_times_mean_free_path_along_worst_axis_1e-16_ohm_m2": 29.3}, "structure": {"cell": {"a": 4.354, "c": 10.455}, "sites": [["La", "2g", 0, 0.5, 0.2445], ["Au", "1a", 0, 0, 0], ["Au", "1b", 0.5, 0.5, 0], ["Au", "2g", 0, 0.5, 0.6287], ["Al", "1c", 0.5, 0.5, 0.5], ["Si", "1d", 0, 0, 0.5], ["Si", "2g", 0, 0.5, 0.867]], "relaxed_in": "r²SCAN", "starting_structure": "a calculated one from the Alexandria database"}, "ground_state": {"method": "r²SCAN", "program": "dft", "energy_above_hull_meV_per_atom": 10, "magnetic_order": "none"}, "notes_on_the_results": {"notes": ["The plasma frequency is 4.99 eV in the ab plane and 3.49 along c, with a root mean square of 4.55. On their own k-mesh, these sums have 0.31 states per eV and atom at the Fermi level.", "The resistivity times λ is 14.7 × 10⁻¹⁶ Ω m² in the ab plane and 29.3 along c, with a harmonic mean of 17.7."]}, "run_times": {"this_property": ["r²SCAN single point with band energies (10 atoms, 256 k-points, bands at 50 k-points): 28 s on 4 vCPUs (AMD EPYC).", "r²SCAN single point with band energies, 4 runs (10 atoms, 256 k-points): from 14 s (bands at 252 k-points) to 22 s (bands at 320 k-points) on 16 vCPUs (AMD EPYC), summing to 70 s.", "BoltzTraP2, band interpolation and Boltzmann transport, 3 runs (10 atoms, 5 bands): from 6 s (115 irreducible k-points) to 8 s (252 irreducible k-points) on 4 vCPUs (AMD EPYC), summing to 21 s.", "Together these used 22 vCPU-minutes."]}}